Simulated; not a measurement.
{"series": "Single H atoms in oxygen vacancies in amorphous In–Ga–Zn oxides with In:Zn = 1:2", "what_changes": "Ga's share of the cations, and the rate of cooling where the members' names differ in it", "about": "These values are gathered from the members' own records, and the series may have further members that aren't given here. A pair of members is compared in the methods that have both. The methods disagree on it if two put it in opposite orders, each by more than any stated margin, and it's otherwise too close to tell if one is within that margin. Signs are counted likewise. A percentage is null where the mean size is within the margin. Agreement between methods doesn't show that they're right.", "quantities": [{"quantity": "the share of sites that aren't at charge +1 with the Fermi level at the conduction edge, before any hop, in %", "methods_and_checks": ["Plane-wave PAW DFT, in periodic amorphous cells of about 72 metal atoms that a learned potential quenched and r²SCAN relaxed. r²SCAN found the structures, and the hybrids are single points there. DD-PBE0 has 1/ε∞ of exact exchange, and HISS is a double range-separated hybrid. \"HSE06, relaxed\" is no single point, but has each structure converged again in HSE06. At each charge DFT relaxed starting structures about the site, and for a full shell that stayed there a learned potential proposed more. The lowest form at the site was taken, which needn't be the lowest in the cell. Where hops were searched, it then settled, step by step, into any lower minimum that it reaches with its electrons kept, either over less than 0.2 eV or, if that minimum is no hop away, by a way no higher than its lowest hop. Values are for the settled form unless they say otherwise. Only forms with the H on metal were searched, and a hydroxyl beside trapped electrons may lie lower. Further electrons count as the defect's if a metal within 4.2 Å of the H has a good share of them, so their trap may be a new bond beside it. Some starts at −1 moved metals or an O by 1 to 3 Å to make room for one, and how fast such a form arises is unknown. The learned potential followed up only the first round of those starts, and only where that gave a new or lower form. A formation energy has the Fermi level at the conduction edge, counts O from ½O₂ and H from ½H₂ at rest, and has Kumagai and Oba's correction for a charge's images. A level (q/q′) is the Fermi level at which those charges tie. Levels are counted from the same method's conduction edge in the perfect cell, with its atoms at rest, so a negative one is in the gap and a positive one in the band. A site that traps nothing in r²SCAN counts as a donor in the hybrids too, in which no search was made. From each method's conduction edge, 29 levels lay on average 0.57 eV higher in r²SCAN than in the RPA with G₀W₀'s edge, and 0.40 higher in HSE06 (19 and 14% of G₀W₀'s gap). DD-PBE0's and HISS's differed from the RPA's by 2 and 5% of it (root mean squares), though their gaps are 17% wider. In a larger sample r²SCAN's offset from the RPA was about 60% greater in Ga₂O₃ than in In-rich films, and HSE06's 35% (from seven and eight levels), so both probably understate a fall in levels with Ga. Shallow forms may ionise in a larger cell, and are commonest in films with little Ga. We found no measured thermodynamic level or formation energy of this defect in an amorphous film, so those and their trends with composition are unchecked. In crystalline ZnO, r²SCAN makes H on an O site a shallow donor, as is observed. Five of hydrogen's harmonic wavenumbers in crystalline ZnO and In₂O₃ were 5.3% from measured ones in r²SCAN (root mean square, with the stretches' anharmonicity taken out), which just misses our bar of 5%. This defect's two were 8% low and 5% high. HSE06's gap of amorphous InGaZnO₄ is 21% under measured ones, and DD-PBE0's and HISS's are 8 to 9% over."], "members": [{"member": "In:Ga:Zn = 1:0:2, cooled at 10 K/ps", "note": "Of 21 sites.", "r²SCAN": 0.0, "HSE06": 0.0, "DD-PBE0": 0.0, "HISS": 0.0}, {"member": "In:Ga:Zn = 1:1:2, cooled at 30 K/ps", "note": "Of 24 sites.", "r²SCAN": 0.0, "HSE06": 0.0, "DD-PBE0": 29.0, "HISS": 17.0}, {"member": "In:Ga:Zn = 1:3:2, cooled at 10 K/ps", "note": "Of 24 sites.", "r²SCAN": 0.0, "HSE06": 17.0, "DD-PBE0": 75.0, "HISS": 58.0}], "agreement": {"margin": 15.0, "all methods": {"on_each_member's_sign": {"agree": 0, "disagree": 0, "too_close_to_tell": 3}, "on_each_pair's_order": {"agree": 0, "disagree": 0, "too_close_to_tell": 3}}, "HSE06 against r²SCAN": {"on_each_member's_sign": {"agree": 0, "disagree": 0, "too_close_to_tell": 3}, "on_each_pair's_order": {"agree": 0, "disagree": 0, "too_close_to_tell": 3}, "mean_difference": 5.67, "mean_absolute_difference_as_percent_of_the_mean_size": null, "mean_absolute_difference_in_changes_between_members_as_percent_of_their_mean_size": null}, "DD-PBE0 against r²SCAN": {"on_each_member's_sign": {"agree": 0, "disagree": 0, "too_close_to_tell": 3}, "on_each_pair's_order": {"agree": 0, "disagree": 0, "too_close_to_tell": 3}, "mean_difference": 34.7, "mean_absolute_difference_as_percent_of_the_mean_size": null, "mean_absolute_difference_in_changes_between_members_as_percent_of_their_mean_size": null}, "HISS against r²SCAN": {"on_each_member's_sign": {"agree": 0, "disagree": 0, "too_close_to_tell": 3}, "on_each_pair's_order": {"agree": 0, "disagree": 0, "too_close_to_tell": 3}, "mean_difference": 25.0, "mean_absolute_difference_as_percent_of_the_mean_size": null, "mean_absolute_difference_in_changes_between_members_as_percent_of_their_mean_size": null}}}, {"quantity": "the mean over sites of the level (+1/−1) from the conduction edge, in eV", "methods_and_checks": ["Plane-wave PAW DFT, in periodic amorphous cells of about 72 metal atoms that a learned potential quenched and r²SCAN relaxed. r²SCAN found the structures, and the hybrids are single points there. DD-PBE0 has 1/ε∞ of exact exchange, and HISS is a double range-separated hybrid. \"HSE06, relaxed\" is no single point, but has each structure converged again in HSE06. At each charge DFT relaxed starting structures about the site, and for a full shell that stayed there a learned potential proposed more. The lowest form at the site was taken, which needn't be the lowest in the cell. Where hops were searched, it then settled, step by step, into any lower minimum that it reaches with its electrons kept, either over less than 0.2 eV or, if that minimum is no hop away, by a way no higher than its lowest hop. Values are for the settled form unless they say otherwise. Only forms with the H on metal were searched, and a hydroxyl beside trapped electrons may lie lower. Further electrons count as the defect's if a metal within 4.2 Å of the H has a good share of them, so their trap may be a new bond beside it. Some starts at −1 moved metals or an O by 1 to 3 Å to make room for one, and how fast such a form arises is unknown. The learned potential followed up only the first round of those starts, and only where that gave a new or lower form. A formation energy has the Fermi level at the conduction edge, counts O from ½O₂ and H from ½H₂ at rest, and has Kumagai and Oba's correction for a charge's images. A level (q/q′) is the Fermi level at which those charges tie. Levels are counted from the same method's conduction edge in the perfect cell, with its atoms at rest, so a negative one is in the gap and a positive one in the band. A site that has no such form, as one that traps nothing, has no value. Two sites of a cell that give the same values, as where they lead to one form, count once. The methods share their sites, so they can agree on a difference that is only the sites' scatter, and the margin is only about one standard error of a difference. From each method's conduction edge, 29 levels lay on average 0.57 eV higher in r²SCAN than in the RPA with G₀W₀'s edge, and 0.40 higher in HSE06 (19 and 14% of G₀W₀'s gap). DD-PBE0's and HISS's differed from the RPA's by 2 and 5% of it (root mean squares), though their gaps are 17% wider. In a larger sample r²SCAN's offset from the RPA was about 60% greater in Ga₂O₃ than in In-rich films, and HSE06's 35% (from seven and eight levels), so both probably understate a fall in levels with Ga. Shallow forms may ionise in a larger cell, and are commonest in films with little Ga. We found no measured thermodynamic level or formation energy of this defect in an amorphous film, so those and their trends with composition are unchecked. In crystalline ZnO, r²SCAN makes H on an O site a shallow donor, as is observed. Five of hydrogen's harmonic wavenumbers in crystalline ZnO and In₂O₃ were 5.3% from measured ones in r²SCAN (root mean square, with the stretches' anharmonicity taken out), which just misses our bar of 5%. This defect's two were 8% low and 5% high. HSE06's gap of amorphous InGaZnO₄ is 21% under measured ones, and DD-PBE0's and HISS's are 8 to 9% over."], "members": [{"member": "In:Ga:Zn = 1:0:2, cooled at 10 K/ps", "note": "Over 21 of 21 sites, with a standard error of about 0.04. At 17 of those 21 sites it rests on a form that is shallow in r²SCAN, with a filled level over the conduction edge or within 0.3 eV of it, and half or more of such forms ionised in a larger cell.", "r²SCAN": 1.1, "HSE06": 0.92, "DD-PBE0": 0.62, "HISS": 0.66, "HSE06, relaxed": 0.88}, {"member": "In:Ga:Zn = 1:1:2, cooled at 30 K/ps", "note": "Over 22 of 24 sites, with a standard error of about 0.05. At 1 of the film's sites the form at charge −1 lies over 1 eV above another trap that its search found, and such sites raise the mean. At 10 of those 22 sites it rests on a form that is shallow in r²SCAN, with a filled level over the conduction edge or within 0.3 eV of it, and half or more of such forms ionised in a larger cell.", "r²SCAN": 0.73, "HSE06": 0.52, "DD-PBE0": 0.12, "HISS": 0.25, "HSE06, relaxed": 0.49}, {"member": "In:Ga:Zn = 1:3:2, cooled at 10 K/ps", "note": "Over 23 of 24 sites, with a standard error of about 0.06. At 1 of the film's sites the form at charge −1 lies over 1 eV above another trap that its search found, and such sites raise the mean. At 4 of those 23 sites it rests on a form that is shallow in r²SCAN, with a filled level over the conduction edge or within 0.3 eV of it, and half or more of such forms ionised in a larger cell.", "r²SCAN": 0.5, "HSE06": 0.26, "DD-PBE0": -0.2, "HISS": -0.06, "HSE06, relaxed": 0.23}], "agreement": {"margin": 0.08, "all methods": {"on_each_member's_sign": {"agree": 2, "disagree": 1}, "on_each_pair's_order": {"agree": 3, "disagree": 0}}, "HSE06 against r²SCAN": {"on_each_member's_sign": {"agree": 3, "disagree": 0}, "on_each_pair's_order": {"agree": 3, "disagree": 0}, "mean_difference": -0.21, "mean_absolute_difference_as_percent_of_the_mean_size": 27.0, "mean_absolute_difference_in_changes_between_members_as_percent_of_their_mean_size": 10.0}, "DD-PBE0 against r²SCAN": {"on_each_member's_sign": {"agree": 2, "disagree": 1}, "on_each_pair's_order": {"agree": 3, "disagree": 0}, "mean_difference": -0.597, "mean_absolute_difference_as_percent_of_the_mean_size": 76.8, "mean_absolute_difference_in_changes_between_members_as_percent_of_their_mean_size": 36.7}, "HISS against r²SCAN": {"on_each_member's_sign": {"agree": 2, "disagree": 0, "too_close_to_tell": 1}, "on_each_pair's_order": {"agree": 3, "disagree": 0}, "mean_difference": -0.493, "mean_absolute_difference_as_percent_of_the_mean_size": 63.5, "mean_absolute_difference_in_changes_between_members_as_percent_of_their_mean_size": 20.0}, "HSE06, relaxed against r²SCAN": {"on_each_member's_sign": {"agree": 3, "disagree": 0}, "on_each_pair's_order": {"agree": 3, "disagree": 0}, "mean_difference": -0.243, "mean_absolute_difference_as_percent_of_the_mean_size": 31.3, "mean_absolute_difference_in_changes_between_members_as_percent_of_their_mean_size": 8.3}}}, {"quantity": "the mean over sites of the level (+1/−1) from the conduction edge once each charge has made the most downhill of its lowest few hops, if any, in eV", "methods_and_checks": ["Plane-wave PAW DFT, in periodic amorphous cells of about 72 metal atoms that a learned potential quenched and r²SCAN relaxed. r²SCAN found the structures, and the hybrids are single points there. DD-PBE0 has 1/ε∞ of exact exchange, and HISS is a double range-separated hybrid. \"HSE06, relaxed\" is no single point, but has each structure converged again in HSE06. At each charge DFT relaxed starting structures about the site, and for a full shell that stayed there a learned potential proposed more. The lowest form at the site was taken, which needn't be the lowest in the cell. Where hops were searched, it then settled, step by step, into any lower minimum that it reaches with its electrons kept, either over less than 0.2 eV or, if that minimum is no hop away, by a way no higher than its lowest hop. Values are for the settled form unless they say otherwise. Only forms with the H on metal were searched, and a hydroxyl beside trapped electrons may lie lower. Further electrons count as the defect's if a metal within 4.2 Å of the H has a good share of them, so their trap may be a new bond beside it. Some starts at −1 moved metals or an O by 1 to 3 Å to make room for one, and how fast such a form arises is unknown. The learned potential followed up only the first round of those starts, and only where that gave a new or lower form. A formation energy has the Fermi level at the conduction edge, counts O from ½O₂ and H from ½H₂ at rest, and has Kumagai and Oba's correction for a charge's images. A level (q/q′) is the Fermi level at which those charges tie. Levels are counted from the same method's conduction edge in the perfect cell, with its atoms at rest, so a negative one is in the gap and a positive one in the band. A site that has no such form, as one that traps nothing, has no value. Two sites of a cell that give the same values, as where they lead to one form, count once. The methods share their sites, so they can agree on a difference that is only the sites' scatter, and the margin is only about one standard error of a difference. From each method's conduction edge, 29 levels lay on average 0.57 eV higher in r²SCAN than in the RPA with G₀W₀'s edge, and 0.40 higher in HSE06 (19 and 14% of G₀W₀'s gap). DD-PBE0's and HISS's differed from the RPA's by 2 and 5% of it (root mean squares), though their gaps are 17% wider. In a larger sample r²SCAN's offset from the RPA was about 60% greater in Ga₂O₃ than in In-rich films, and HSE06's 35% (from seven and eight levels), so both probably understate a fall in levels with Ga. Shallow forms may ionise in a larger cell, and are commonest in films with little Ga. We found no measured thermodynamic level or formation energy of this defect in an amorphous film, so those and their trends with composition are unchecked. In crystalline ZnO, r²SCAN makes H on an O site a shallow donor, as is observed. Five of hydrogen's harmonic wavenumbers in crystalline ZnO and In₂O₃ were 5.3% from measured ones in r²SCAN (root mean square, with the stretches' anharmonicity taken out), which just misses our bar of 5%. This defect's two were 8% low and 5% high. HSE06's gap of amorphous InGaZnO₄ is 21% under measured ones, and DD-PBE0's and HISS's are 8 to 9% over."], "members": [{"member": "In:Ga:Zn = 1:0:2, cooled at 10 K/ps", "note": "Over 20 of 21 sites, with a standard error of about 0.04. At 16 of those 20 sites it rests on a form that is shallow in r²SCAN, with a filled level over the conduction edge or within 0.3 eV of it, and half or more of such forms ionised in a larger cell.", "r²SCAN": 1.13, "HSE06": 0.96, "DD-PBE0": 0.67, "HISS": 0.69, "HSE06, relaxed": 0.92}, {"member": "In:Ga:Zn = 1:1:2, cooled at 30 K/ps", "note": "Over 21 of 24 sites, with a standard error of about 0.05. At 1 of the film's sites the form at charge −1 lies over 1 eV above another trap that its search found, and such sites raise the mean. At 10 of those 21 sites it rests on a form that is shallow in r²SCAN, with a filled level over the conduction edge or within 0.3 eV of it, and half or more of such forms ionised in a larger cell.", "r²SCAN": 0.85, "HSE06": 0.67, "DD-PBE0": 0.26, "HISS": 0.35, "HSE06, relaxed": 0.63}, {"member": "In:Ga:Zn = 1:3:2, cooled at 10 K/ps", "note": "Over 23 of 24 sites, with a standard error of about 0.05. At 1 of the film's sites the form at charge −1 lies over 1 eV above another trap that its search found, and such sites raise the mean. At 4 of those 23 sites it rests on a form that is shallow in r²SCAN, with a filled level over the conduction edge or within 0.3 eV of it, and half or more of such forms ionised in a larger cell.", "r²SCAN": 0.62, "HSE06": 0.4, "DD-PBE0": -0.07, "HISS": 0.06, "HSE06, relaxed": 0.36}], "agreement": {"margin": 0.07, "all methods": {"on_each_member's_sign": {"agree": 2, "disagree": 0, "too_close_to_tell": 1}, "on_each_pair's_order": {"agree": 3, "disagree": 0}}, "HSE06 against r²SCAN": {"on_each_member's_sign": {"agree": 3, "disagree": 0}, "on_each_pair's_order": {"agree": 3, "disagree": 0}, "mean_difference": -0.19, "mean_absolute_difference_as_percent_of_the_mean_size": 21.9, "mean_absolute_difference_in_changes_between_members_as_percent_of_their_mean_size": 9.8}, "DD-PBE0 against r²SCAN": {"on_each_member's_sign": {"agree": 2, "disagree": 0, "too_close_to_tell": 1}, "on_each_pair's_order": {"agree": 3, "disagree": 0}, "mean_difference": -0.58, "mean_absolute_difference_as_percent_of_the_mean_size": 66.9, "mean_absolute_difference_in_changes_between_members_as_percent_of_their_mean_size": 45.1}, "HISS against r²SCAN": {"on_each_member's_sign": {"agree": 2, "disagree": 0, "too_close_to_tell": 1}, "on_each_pair's_order": {"agree": 3, "disagree": 0}, "mean_difference": -0.5, "mean_absolute_difference_as_percent_of_the_mean_size": 57.7, "mean_absolute_difference_in_changes_between_members_as_percent_of_their_mean_size": 23.5}, "HSE06, relaxed against r²SCAN": {"on_each_member's_sign": {"agree": 3, "disagree": 0}, "on_each_pair's_order": {"agree": 3, "disagree": 0}, "mean_difference": -0.23, "mean_absolute_difference_as_percent_of_the_mean_size": 26.5, "mean_absolute_difference_in_changes_between_members_as_percent_of_their_mean_size": 9.8}}}, {"quantity": "the mean over sites of the formation energy at charge +1, in eV", "methods_and_checks": ["Plane-wave PAW DFT, in periodic amorphous cells of about 72 metal atoms that a learned potential quenched and r²SCAN relaxed. r²SCAN found the structures, and the hybrids are single points there. DD-PBE0 has 1/ε∞ of exact exchange, and HISS is a double range-separated hybrid. \"HSE06, relaxed\" is no single point, but has each structure converged again in HSE06. At each charge DFT relaxed starting structures about the site, and for a full shell that stayed there a learned potential proposed more. The lowest form at the site was taken, which needn't be the lowest in the cell. Where hops were searched, it then settled, step by step, into any lower minimum that it reaches with its electrons kept, either over less than 0.2 eV or, if that minimum is no hop away, by a way no higher than its lowest hop. Values are for the settled form unless they say otherwise. Only forms with the H on metal were searched, and a hydroxyl beside trapped electrons may lie lower. Further electrons count as the defect's if a metal within 4.2 Å of the H has a good share of them, so their trap may be a new bond beside it. Some starts at −1 moved metals or an O by 1 to 3 Å to make room for one, and how fast such a form arises is unknown. The learned potential followed up only the first round of those starts, and only where that gave a new or lower form. A formation energy has the Fermi level at the conduction edge, counts O from ½O₂ and H from ½H₂ at rest, and has Kumagai and Oba's correction for a charge's images. A level (q/q′) is the Fermi level at which those charges tie. Levels are counted from the same method's conduction edge in the perfect cell, with its atoms at rest, so a negative one is in the gap and a positive one in the band. A site that has no such form, as one that traps nothing, has no value. Two sites of a cell that give the same values, as where they lead to one form, count once. The methods share their sites, so they can agree on a difference that is only the sites' scatter, and the margin is only about one standard error of a difference. From each method's conduction edge, 29 levels lay on average 0.57 eV higher in r²SCAN than in the RPA with G₀W₀'s edge, and 0.40 higher in HSE06 (19 and 14% of G₀W₀'s gap). DD-PBE0's and HISS's differed from the RPA's by 2 and 5% of it (root mean squares), though their gaps are 17% wider. In a larger sample r²SCAN's offset from the RPA was about 60% greater in Ga₂O₃ than in In-rich films, and HSE06's 35% (from seven and eight levels), so both probably understate a fall in levels with Ga. Shallow forms may ionise in a larger cell, and are commonest in films with little Ga. We found no measured thermodynamic level or formation energy of this defect in an amorphous film, so those and their trends with composition are unchecked. In crystalline ZnO, r²SCAN makes H on an O site a shallow donor, as is observed. Five of hydrogen's harmonic wavenumbers in crystalline ZnO and In₂O₃ were 5.3% from measured ones in r²SCAN (root mean square, with the stretches' anharmonicity taken out), which just misses our bar of 5%. This defect's two were 8% low and 5% high. HSE06's gap of amorphous InGaZnO₄ is 21% under measured ones, and DD-PBE0's and HISS's are 8 to 9% over."], "members": [{"member": "In:Ga:Zn = 1:0:2, cooled at 10 K/ps", "note": "Over 21 of 21 sites, with a standard error of about 0.06.", "r²SCAN": 2.54, "HSE06": 2.56, "DD-PBE0": 2.86, "HISS": 3.14, "HSE06, relaxed": 2.59}, {"member": "In:Ga:Zn = 1:1:2, cooled at 30 K/ps", "note": "Over 24 of 24 sites, with a standard error of about 0.08.", "r²SCAN": 3.08, "HSE06": 3.16, "DD-PBE0": 3.61, "HISS": 3.79, "HSE06, relaxed": 3.19}, {"member": "In:Ga:Zn = 1:3:2, cooled at 10 K/ps", "note": "Over 24 of 24 sites, with a standard error of about 0.10.", "r²SCAN": 3.63, "HSE06": 3.76, "DD-PBE0": 4.29, "HISS": 4.44, "HSE06, relaxed": 3.79}], "agreement": {"margin": 0.14, "all methods": {"on_each_member's_sign": {"agree": 3, "disagree": 0}, "on_each_pair's_order": {"agree": 3, "disagree": 0}}, "HSE06 against r²SCAN": {"on_each_member's_sign": {"agree": 3, "disagree": 0}, "on_each_pair's_order": {"agree": 3, "disagree": 0}, "mean_difference": 0.0767, "mean_absolute_difference_as_percent_of_the_mean_size": 2.5, "mean_absolute_difference_in_changes_between_members_as_percent_of_their_mean_size": 10.1}, "DD-PBE0 against r²SCAN": {"on_each_member's_sign": {"agree": 3, "disagree": 0}, "on_each_pair's_order": {"agree": 3, "disagree": 0}, "mean_difference": 0.503, "mean_absolute_difference_as_percent_of_the_mean_size": 16.3, "mean_absolute_difference_in_changes_between_members_as_percent_of_their_mean_size": 31.2}, "HISS against r²SCAN": {"on_each_member's_sign": {"agree": 3, "disagree": 0}, "on_each_pair's_order": {"agree": 3, "disagree": 0}, "mean_difference": 0.707, "mean_absolute_difference_as_percent_of_the_mean_size": 22.9, "mean_absolute_difference_in_changes_between_members_as_percent_of_their_mean_size": 19.3}, "HSE06, relaxed against r²SCAN": {"on_each_member's_sign": {"agree": 3, "disagree": 0}, "on_each_pair's_order": {"agree": 3, "disagree": 0}, "mean_difference": 0.107, "mean_absolute_difference_as_percent_of_the_mean_size": 3.5, "mean_absolute_difference_in_changes_between_members_as_percent_of_their_mean_size": 10.1}}}, {"quantity": "the mean over sites of the formation energy at charge −1, in eV", "methods_and_checks": ["Plane-wave PAW DFT, in periodic amorphous cells of about 72 metal atoms that a learned potential quenched and r²SCAN relaxed. r²SCAN found the structures, and the hybrids are single points there. DD-PBE0 has 1/ε∞ of exact exchange, and HISS is a double range-separated hybrid. \"HSE06, relaxed\" is no single point, but has each structure converged again in HSE06. At each charge DFT relaxed starting structures about the site, and for a full shell that stayed there a learned potential proposed more. The lowest form at the site was taken, which needn't be the lowest in the cell. Where hops were searched, it then settled, step by step, into any lower minimum that it reaches with its electrons kept, either over less than 0.2 eV or, if that minimum is no hop away, by a way no higher than its lowest hop. Values are for the settled form unless they say otherwise. Only forms with the H on metal were searched, and a hydroxyl beside trapped electrons may lie lower. Further electrons count as the defect's if a metal within 4.2 Å of the H has a good share of them, so their trap may be a new bond beside it. Some starts at −1 moved metals or an O by 1 to 3 Å to make room for one, and how fast such a form arises is unknown. The learned potential followed up only the first round of those starts, and only where that gave a new or lower form. A formation energy has the Fermi level at the conduction edge, counts O from ½O₂ and H from ½H₂ at rest, and has Kumagai and Oba's correction for a charge's images. A level (q/q′) is the Fermi level at which those charges tie. Levels are counted from the same method's conduction edge in the perfect cell, with its atoms at rest, so a negative one is in the gap and a positive one in the band. A site that has no such form, as one that traps nothing, has no value. Two sites of a cell that give the same values, as where they lead to one form, count once. The methods share their sites, so they can agree on a difference that is only the sites' scatter, and the margin is only about one standard error of a difference. From each method's conduction edge, 29 levels lay on average 0.57 eV higher in r²SCAN than in the RPA with G₀W₀'s edge, and 0.40 higher in HSE06 (19 and 14% of G₀W₀'s gap). DD-PBE0's and HISS's differed from the RPA's by 2 and 5% of it (root mean squares), though their gaps are 17% wider. In a larger sample r²SCAN's offset from the RPA was about 60% greater in Ga₂O₃ than in In-rich films, and HSE06's 35% (from seven and eight levels), so both probably understate a fall in levels with Ga. Shallow forms may ionise in a larger cell, and are commonest in films with little Ga. We found no measured thermodynamic level or formation energy of this defect in an amorphous film, so those and their trends with composition are unchecked. In crystalline ZnO, r²SCAN makes H on an O site a shallow donor, as is observed. Five of hydrogen's harmonic wavenumbers in crystalline ZnO and In₂O₃ were 5.3% from measured ones in r²SCAN (root mean square, with the stretches' anharmonicity taken out), which just misses our bar of 5%. This defect's two were 8% low and 5% high. HSE06's gap of amorphous InGaZnO₄ is 21% under measured ones, and DD-PBE0's and HISS's are 8 to 9% over."], "members": [{"member": "In:Ga:Zn = 1:0:2, cooled at 10 K/ps", "note": "Over 21 of 21 sites, with a standard error of about 0.09. At 17 of those 21 sites it rests on a form that is shallow in r²SCAN, with a filled level over the conduction edge or within 0.3 eV of it, and half or more of such forms ionised in a larger cell.", "r²SCAN": 4.74, "HSE06": 4.4, "DD-PBE0": 4.11, "HISS": 4.46, "HSE06, relaxed": 4.35}, {"member": "In:Ga:Zn = 1:1:2, cooled at 30 K/ps", "note": "Over 22 of 24 sites, with a standard error of about 0.11. At 1 of the film's sites the form at charge −1 lies over 1 eV above another trap that its search found, and such sites raise the mean. At 10 of those 22 sites it rests on a form that is shallow in r²SCAN, with a filled level over the conduction edge or within 0.3 eV of it, and half or more of such forms ionised in a larger cell.", "r²SCAN": 4.56, "HSE06": 4.23, "DD-PBE0": 3.88, "HISS": 4.31, "HSE06, relaxed": 4.19}, {"member": "In:Ga:Zn = 1:3:2, cooled at 10 K/ps", "note": "Over 23 of 24 sites, with a standard error of about 0.09. At 1 of the film's sites the form at charge −1 lies over 1 eV above another trap that its search found, and such sites raise the mean. At 4 of those 23 sites it rests on a form that is shallow in r²SCAN, with a filled level over the conduction edge or within 0.3 eV of it, and half or more of such forms ionised in a larger cell.", "r²SCAN": 4.65, "HSE06": 4.29, "DD-PBE0": 3.89, "HISS": 4.33, "HSE06, relaxed": 4.25}], "agreement": {"margin": 0.15, "all methods": {"on_each_member's_sign": {"agree": 3, "disagree": 0}, "on_each_pair's_order": {"agree": 0, "disagree": 0, "too_close_to_tell": 3}}, "HSE06 against r²SCAN": {"on_each_member's_sign": {"agree": 3, "disagree": 0}, "on_each_pair's_order": {"agree": 1, "disagree": 0, "too_close_to_tell": 2}, "mean_difference": -0.343, "mean_absolute_difference_as_percent_of_the_mean_size": 7.4, "mean_absolute_difference_in_changes_between_members_as_percent_of_their_mean_size": null}, "DD-PBE0 against r²SCAN": {"on_each_member's_sign": {"agree": 3, "disagree": 0}, "on_each_pair's_order": {"agree": 1, "disagree": 0, "too_close_to_tell": 2}, "mean_difference": -0.69, "mean_absolute_difference_as_percent_of_the_mean_size": 14.8, "mean_absolute_difference_in_changes_between_members_as_percent_of_their_mean_size": null}, "HISS against r²SCAN": {"on_each_member's_sign": {"agree": 3, "disagree": 0}, "on_each_pair's_order": {"agree": 0, "disagree": 0, "too_close_to_tell": 3}, "mean_difference": -0.283, "mean_absolute_difference_as_percent_of_the_mean_size": 6.1, "mean_absolute_difference_in_changes_between_members_as_percent_of_their_mean_size": null}, "HSE06, relaxed against r²SCAN": {"on_each_member's_sign": {"agree": 3, "disagree": 0}, "on_each_pair's_order": {"agree": 1, "disagree": 0, "too_close_to_tell": 2}, "mean_difference": -0.387, "mean_absolute_difference_as_percent_of_the_mean_size": 8.3, "mean_absolute_difference_in_changes_between_members_as_percent_of_their_mean_size": null}}}, {"quantity": "the mean over sites of the trapped electrons' Kohn–Sham level, where it's the highest filled one, at charge −1, from the conduction edge, in eV", "methods_and_checks": ["Plane-wave PAW DFT, in periodic amorphous cells of about 72 metal atoms that a learned potential quenched and r²SCAN relaxed. r²SCAN found the structures, and the hybrids are single points there. DD-PBE0 has 1/ε∞ of exact exchange, and HISS is a double range-separated hybrid. \"HSE06, relaxed\" is no single point, but has each structure converged again in HSE06. At each charge DFT relaxed starting structures about the site, and for a full shell that stayed there a learned potential proposed more. The lowest form at the site was taken, which needn't be the lowest in the cell. Where hops were searched, it then settled, step by step, into any lower minimum that it reaches with its electrons kept, either over less than 0.2 eV or, if that minimum is no hop away, by a way no higher than its lowest hop. Values are for the settled form unless they say otherwise. Only forms with the H on metal were searched, and a hydroxyl beside trapped electrons may lie lower. Further electrons count as the defect's if a metal within 4.2 Å of the H has a good share of them, so their trap may be a new bond beside it. Some starts at −1 moved metals or an O by 1 to 3 Å to make room for one, and how fast such a form arises is unknown. The learned potential followed up only the first round of those starts, and only where that gave a new or lower form. A formation energy has the Fermi level at the conduction edge, counts O from ½O₂ and H from ½H₂ at rest, and has Kumagai and Oba's correction for a charge's images. A level (q/q′) is the Fermi level at which those charges tie. Levels are counted from the same method's conduction edge in the perfect cell, with its atoms at rest, so a negative one is in the gap and a positive one in the band. A site that has no such form, as one that traps nothing, has no value. Two sites of a cell that give the same values, as where they lead to one form, count once. The methods share their sites, so they can agree on a difference that is only the sites' scatter, and the margin is only about one standard error of a difference. From each method's conduction edge, 29 levels lay on average 0.57 eV higher in r²SCAN than in the RPA with G₀W₀'s edge, and 0.40 higher in HSE06 (19 and 14% of G₀W₀'s gap). DD-PBE0's and HISS's differed from the RPA's by 2 and 5% of it (root mean squares), though their gaps are 17% wider. In a larger sample r²SCAN's offset from the RPA was about 60% greater in Ga₂O₃ than in In-rich films, and HSE06's 35% (from seven and eight levels), so both probably understate a fall in levels with Ga. Shallow forms may ionise in a larger cell, and are commonest in films with little Ga. We found no measured thermodynamic level or formation energy of this defect in an amorphous film, so those and their trends with composition are unchecked. In crystalline ZnO, r²SCAN makes H on an O site a shallow donor, as is observed. Five of hydrogen's harmonic wavenumbers in crystalline ZnO and In₂O₃ were 5.3% from measured ones in r²SCAN (root mean square, with the stretches' anharmonicity taken out), which just misses our bar of 5%. This defect's two were 8% low and 5% high. HSE06's gap of amorphous InGaZnO₄ is 21% under measured ones, and DD-PBE0's and HISS's are 8 to 9% over."], "members": [{"member": "In:Ga:Zn = 1:0:2, cooled at 10 K/ps", "note": "Over 20 of 21 sites, with a standard error of about 0.09. It leaves out any site whose level is buried in the valence band in one of these methods, and so may be too shallow. At 17 of those 20 sites it rests on a form that is shallow in r²SCAN, with a filled level over the conduction edge or within 0.3 eV of it, and half or more of such forms ionised in a larger cell.", "r²SCAN": 0.12, "HSE06": -0.41, "DD-PBE0": -1.04, "HISS": -0.85, "HSE06, relaxed": -0.54}, {"member": "In:Ga:Zn = 1:1:2, cooled at 30 K/ps", "note": "Over 22 of 24 sites, with a standard error of about 0.07. It leaves out any site whose level is buried in the valence band in one of these methods, and so may be too shallow. At 10 of those 22 sites it rests on a form that is shallow in r²SCAN, with a filled level over the conduction edge or within 0.3 eV of it, and half or more of such forms ionised in a larger cell.", "r²SCAN": -0.34, "HSE06": -1.0, "DD-PBE0": -1.88, "HISS": -1.53, "HSE06, relaxed": -1.04}, {"member": "In:Ga:Zn = 1:3:2, cooled at 10 K/ps", "note": "Over 22 of 24 sites, with a standard error of about 0.09. It leaves out any site whose level is buried in the valence band in one of these methods, and so may be too shallow. At 4 of those 22 sites it rests on a form that is shallow in r²SCAN, with a filled level over the conduction edge or within 0.3 eV of it, and half or more of such forms ionised in a larger cell.", "r²SCAN": -0.72, "HSE06": -1.42, "DD-PBE0": -2.43, "HISS": -2.01, "HSE06, relaxed": -1.47}], "agreement": {"margin": 0.13, "all methods": {"on_each_member's_sign": {"agree": 2, "disagree": 0, "too_close_to_tell": 1}, "on_each_pair's_order": {"agree": 3, "disagree": 0}}, "HSE06 against r²SCAN": {"on_each_member's_sign": {"agree": 2, "disagree": 0, "too_close_to_tell": 1}, "on_each_pair's_order": {"agree": 3, "disagree": 0}, "mean_difference": -0.63, "mean_absolute_difference_as_percent_of_the_mean_size": 160.2, "mean_absolute_difference_in_changes_between_members_as_percent_of_their_mean_size": 20.2}, "DD-PBE0 against r²SCAN": {"on_each_member's_sign": {"agree": 2, "disagree": 0, "too_close_to_tell": 1}, "on_each_pair's_order": {"agree": 3, "disagree": 0}, "mean_difference": -1.47, "mean_absolute_difference_as_percent_of_the_mean_size": 373.7, "mean_absolute_difference_in_changes_between_members_as_percent_of_their_mean_size": 65.5}, "HISS against r²SCAN": {"on_each_member's_sign": {"agree": 2, "disagree": 0, "too_close_to_tell": 1}, "on_each_pair's_order": {"agree": 3, "disagree": 0}, "mean_difference": -1.15, "mean_absolute_difference_as_percent_of_the_mean_size": 292.4, "mean_absolute_difference_in_changes_between_members_as_percent_of_their_mean_size": 38.1}, "HSE06, relaxed against r²SCAN": {"on_each_member's_sign": {"agree": 2, "disagree": 0, "too_close_to_tell": 1}, "on_each_pair's_order": {"agree": 3, "disagree": 0}, "mean_difference": -0.703, "mean_absolute_difference_as_percent_of_the_mean_size": 178.8, "mean_absolute_difference_in_changes_between_members_as_percent_of_their_mean_size": 10.7}}}, {"quantity": "the mean over sites of the energy of filling the same site's vacancy from H₂, from charge 0 to +1, for each H and with electrons at the conduction edge, in eV", "methods_and_checks": ["Plane-wave PAW DFT, in periodic amorphous cells of about 72 metal atoms that a learned potential quenched and r²SCAN relaxed. r²SCAN found the structures, and the hybrids are single points there. DD-PBE0 has 1/ε∞ of exact exchange, and HISS is a double range-separated hybrid. \"HSE06, relaxed\" is no single point, but has each structure converged again in HSE06. At each charge DFT relaxed starting structures about the site, and for a full shell that stayed there a learned potential proposed more. The lowest form at the site was taken, which needn't be the lowest in the cell. Where hops were searched, it then settled, step by step, into any lower minimum that it reaches with its electrons kept, either over less than 0.2 eV or, if that minimum is no hop away, by a way no higher than its lowest hop. Values are for the settled form unless they say otherwise. Only forms with the H on metal were searched, and a hydroxyl beside trapped electrons may lie lower. Further electrons count as the defect's if a metal within 4.2 Å of the H has a good share of them, so their trap may be a new bond beside it. Some starts at −1 moved metals or an O by 1 to 3 Å to make room for one, and how fast such a form arises is unknown. The learned potential followed up only the first round of those starts, and only where that gave a new or lower form. A formation energy has the Fermi level at the conduction edge, counts O from ½O₂ and H from ½H₂ at rest, and has Kumagai and Oba's correction for a charge's images. A level (q/q′) is the Fermi level at which those charges tie. Levels are counted from the same method's conduction edge in the perfect cell, with its atoms at rest, so a negative one is in the gap and a positive one in the band. A site that has no such form, as one that traps nothing, has no value. Two sites of a cell that give the same values, as where they lead to one form, count once. The methods share their sites, so they can agree on a difference that is only the sites' scatter, and the margin is only about one standard error of a difference. From each method's conduction edge, 29 levels lay on average 0.57 eV higher in r²SCAN than in the RPA with G₀W₀'s edge, and 0.40 higher in HSE06 (19 and 14% of G₀W₀'s gap). DD-PBE0's and HISS's differed from the RPA's by 2 and 5% of it (root mean squares), though their gaps are 17% wider. In a larger sample r²SCAN's offset from the RPA was about 60% greater in Ga₂O₃ than in In-rich films, and HSE06's 35% (from seven and eight levels), so both probably understate a fall in levels with Ga. Shallow forms may ionise in a larger cell, and are commonest in films with little Ga. We found no measured thermodynamic level or formation energy of this defect in an amorphous film, so those and their trends with composition are unchecked. In crystalline ZnO, r²SCAN makes H on an O site a shallow donor, as is observed. Five of hydrogen's harmonic wavenumbers in crystalline ZnO and In₂O₃ were 5.3% from measured ones in r²SCAN (root mean square, with the stretches' anharmonicity taken out), which just misses our bar of 5%. This defect's two were 8% low and 5% high. HSE06's gap of amorphous InGaZnO₄ is 21% under measured ones, and DD-PBE0's and HISS's are 8 to 9% over."], "members": [{"member": "In:Ga:Zn = 1:0:2, cooled at 10 K/ps", "note": "Over 17 of 21 sites, with a standard error of about 0.09.", "r²SCAN": -0.81, "HSE06": -0.59, "DD-PBE0": -0.3, "HISS": -0.45, "HSE06, relaxed": -0.55}, {"member": "In:Ga:Zn = 1:1:2, cooled at 30 K/ps", "note": "Over 22 of 24 sites, with a standard error of about 0.08.", "r²SCAN": -0.48, "HSE06": -0.23, "DD-PBE0": 0.15, "HISS": -0.05, "HSE06, relaxed": -0.2}, {"member": "In:Ga:Zn = 1:3:2, cooled at 10 K/ps", "note": "Over 21 of 24 sites, with a standard error of about 0.11.", "r²SCAN": -0.3, "HSE06": 0.0, "DD-PBE0": 0.43, "HISS": 0.25, "HSE06, relaxed": 0.03}], "agreement": {"margin": 0.15, "all methods": {"on_each_member's_sign": {"agree": 1, "disagree": 1, "too_close_to_tell": 1}, "on_each_pair's_order": {"agree": 3, "disagree": 0}}, "HSE06 against r²SCAN": {"on_each_member's_sign": {"agree": 2, "disagree": 0, "too_close_to_tell": 1}, "on_each_pair's_order": {"agree": 3, "disagree": 0}, "mean_difference": 0.257, "mean_absolute_difference_as_percent_of_the_mean_size": 48.4, "mean_absolute_difference_in_changes_between_members_as_percent_of_their_mean_size": 15.7}, "DD-PBE0 against r²SCAN": {"on_each_member's_sign": {"agree": 1, "disagree": 1, "too_close_to_tell": 1}, "on_each_pair's_order": {"agree": 3, "disagree": 0}, "mean_difference": 0.623, "mean_absolute_difference_as_percent_of_the_mean_size": 117.6, "mean_absolute_difference_in_changes_between_members_as_percent_of_their_mean_size": 43.1}, "HISS against r²SCAN": {"on_each_member's_sign": {"agree": 1, "disagree": 1, "too_close_to_tell": 1}, "on_each_pair's_order": {"agree": 3, "disagree": 0}, "mean_difference": 0.447, "mean_absolute_difference_as_percent_of_the_mean_size": 84.3, "mean_absolute_difference_in_changes_between_members_as_percent_of_their_mean_size": 37.3}, "HSE06, relaxed against r²SCAN": {"on_each_member's_sign": {"agree": 2, "disagree": 0, "too_close_to_tell": 1}, "on_each_pair's_order": {"agree": 3, "disagree": 0}, "mean_difference": 0.29, "mean_absolute_difference_as_percent_of_the_mean_size": 54.7, "mean_absolute_difference_in_changes_between_members_as_percent_of_their_mean_size": 13.7}}}, {"quantity": "the mean over sites of the energy of filling the same site's vacancy from H₂, from charge +2 to +1, for each H and with electrons at the conduction edge, in eV", "methods_and_checks": ["Plane-wave PAW DFT, in periodic amorphous cells of about 72 metal atoms that a learned potential quenched and r²SCAN relaxed. r²SCAN found the structures, and the hybrids are single points there. DD-PBE0 has 1/ε∞ of exact exchange, and HISS is a double range-separated hybrid. \"HSE06, relaxed\" is no single point, but has each structure converged again in HSE06. At each charge DFT relaxed starting structures about the site, and for a full shell that stayed there a learned potential proposed more. The lowest form at the site was taken, which needn't be the lowest in the cell. Where hops were searched, it then settled, step by step, into any lower minimum that it reaches with its electrons kept, either over less than 0.2 eV or, if that minimum is no hop away, by a way no higher than its lowest hop. Values are for the settled form unless they say otherwise. Only forms with the H on metal were searched, and a hydroxyl beside trapped electrons may lie lower. Further electrons count as the defect's if a metal within 4.2 Å of the H has a good share of them, so their trap may be a new bond beside it. Some starts at −1 moved metals or an O by 1 to 3 Å to make room for one, and how fast such a form arises is unknown. The learned potential followed up only the first round of those starts, and only where that gave a new or lower form. A formation energy has the Fermi level at the conduction edge, counts O from ½O₂ and H from ½H₂ at rest, and has Kumagai and Oba's correction for a charge's images. A level (q/q′) is the Fermi level at which those charges tie. Levels are counted from the same method's conduction edge in the perfect cell, with its atoms at rest, so a negative one is in the gap and a positive one in the band. A site that has no such form, as one that traps nothing, has no value. Two sites of a cell that give the same values, as where they lead to one form, count once. The methods share their sites, so they can agree on a difference that is only the sites' scatter, and the margin is only about one standard error of a difference. From each method's conduction edge, 29 levels lay on average 0.57 eV higher in r²SCAN than in the RPA with G₀W₀'s edge, and 0.40 higher in HSE06 (19 and 14% of G₀W₀'s gap). DD-PBE0's and HISS's differed from the RPA's by 2 and 5% of it (root mean squares), though their gaps are 17% wider. In a larger sample r²SCAN's offset from the RPA was about 60% greater in Ga₂O₃ than in In-rich films, and HSE06's 35% (from seven and eight levels), so both probably understate a fall in levels with Ga. Shallow forms may ionise in a larger cell, and are commonest in films with little Ga. We found no measured thermodynamic level or formation energy of this defect in an amorphous film, so those and their trends with composition are unchecked. In crystalline ZnO, r²SCAN makes H on an O site a shallow donor, as is observed. Five of hydrogen's harmonic wavenumbers in crystalline ZnO and In₂O₃ were 5.3% from measured ones in r²SCAN (root mean square, with the stretches' anharmonicity taken out), which just misses our bar of 5%. This defect's two were 8% low and 5% high. HSE06's gap of amorphous InGaZnO₄ is 21% under measured ones, and DD-PBE0's and HISS's are 8 to 9% over."], "members": [{"member": "In:Ga:Zn = 1:0:2, cooled at 10 K/ps", "note": "Over 17 of 21 sites, with a standard error of about 0.11.", "r²SCAN": -0.05, "HSE06": -0.24, "DD-PBE0": -0.55, "HISS": -0.72, "HSE06, relaxed": -0.27}, {"member": "In:Ga:Zn = 1:1:2, cooled at 30 K/ps", "note": "Over 21 of 24 sites, with a standard error of about 0.11.", "r²SCAN": -0.37, "HSE06": -0.55, "DD-PBE0": -0.98, "HISS": -0.95, "HSE06, relaxed": -0.58}, {"member": "In:Ga:Zn = 1:3:2, cooled at 10 K/ps", "note": "Over 21 of 24 sites, with a standard error of about 0.14.", "r²SCAN": -0.56, "HSE06": -0.79, "DD-PBE0": -1.29, "HISS": -1.26, "HSE06, relaxed": -0.81}], "agreement": {"margin": 0.19, "all methods": {"on_each_member's_sign": {"agree": 2, "disagree": 0, "too_close_to_tell": 1}, "on_each_pair's_order": {"agree": 2, "disagree": 0, "too_close_to_tell": 1}}, "HSE06 against r²SCAN": {"on_each_member's_sign": {"agree": 2, "disagree": 0, "too_close_to_tell": 1}, "on_each_pair's_order": {"agree": 2, "disagree": 0, "too_close_to_tell": 1}, "mean_difference": -0.2, "mean_absolute_difference_as_percent_of_the_mean_size": 61.2, "mean_absolute_difference_in_changes_between_members_as_percent_of_their_mean_size": 9.8}, "DD-PBE0 against r²SCAN": {"on_each_member's_sign": {"agree": 2, "disagree": 0, "too_close_to_tell": 1}, "on_each_pair's_order": {"agree": 2, "disagree": 0, "too_close_to_tell": 1}, "mean_difference": -0.613, "mean_absolute_difference_as_percent_of_the_mean_size": 187.8, "mean_absolute_difference_in_changes_between_members_as_percent_of_their_mean_size": 45.1}, "HISS against r²SCAN": {"on_each_member's_sign": {"agree": 2, "disagree": 0, "too_close_to_tell": 1}, "on_each_pair's_order": {"agree": 2, "disagree": 0, "too_close_to_tell": 1}, "mean_difference": -0.65, "mean_absolute_difference_as_percent_of_the_mean_size": 199.0, "mean_absolute_difference_in_changes_between_members_as_percent_of_their_mean_size": 23.5}, "HSE06, relaxed against r²SCAN": {"on_each_member's_sign": {"agree": 2, "disagree": 0, "too_close_to_tell": 1}, "on_each_pair's_order": {"agree": 2, "disagree": 0, "too_close_to_tell": 1}, "mean_difference": -0.227, "mean_absolute_difference_as_percent_of_the_mean_size": 69.4, "mean_absolute_difference_in_changes_between_members_as_percent_of_their_mean_size": 7.8}}}, {"quantity": "the mean over sites of the barrier of the lowest hop found at charge +1 (from H on metal to a hydroxyl), in eV", "methods_and_checks": ["Plane-wave PAW DFT, in periodic amorphous cells of about 72 metal atoms that a learned potential quenched and r²SCAN relaxed. r²SCAN found the structures, and the hybrids are single points there. DD-PBE0 has 1/ε∞ of exact exchange, and HISS is a double range-separated hybrid. \"HSE06, relaxed\" is no single point, but has each structure converged again in HSE06. At each charge DFT relaxed starting structures about the site, and for a full shell that stayed there a learned potential proposed more. The lowest form at the site was taken, which needn't be the lowest in the cell. Where hops were searched, it then settled, step by step, into any lower minimum that it reaches with its electrons kept, either over less than 0.2 eV or, if that minimum is no hop away, by a way no higher than its lowest hop. Values are for the settled form unless they say otherwise. Only forms with the H on metal were searched, and a hydroxyl beside trapped electrons may lie lower. Further electrons count as the defect's if a metal within 4.2 Å of the H has a good share of them, so their trap may be a new bond beside it. Some starts at −1 moved metals or an O by 1 to 3 Å to make room for one, and how fast such a form arises is unknown. The learned potential followed up only the first round of those starts, and only where that gave a new or lower form. A hop moves an O or H by over 1.5 Å to another site, or changes what an H is bonded to. It keeps any trapped electrons at every minimum and saddle on its way, and in r²SCAN has a barrier back of at least 0.15 eV. Its barrier is r²SCAN's highest saddle over the start, with no zero-point energy or correction for images. Where it has several, those within 0.1 eV of that one were tested too, and some lower ones, as where its prefactor is large. Its rate adds the waiting time over any of them that lengthens the wait by a quarter or more in some method. An untested one may still be the slowest. A rate is along that one way, and counts no time in any minimum but the start. A hop's end may fall further. A single hop may be undone, so these aren't the activation energies of diffusion. A hop is a site's lowest of its sort in r²SCAN, even where the defect would sooner ionise. A site has no value where none of that sort was converged, and may have none where its search suggests a lower one, so those that have one needn't be typical. Nor has it one in a method in which the hop is shallow, with a filled level at its start or a counted saddle over the conduction edge or within 0.3 eV of it. Two sites of a cell that give the same values, as where they lead to one form, count once. The methods share their sites, so they can agree on a difference that is only the sites' scatter, and the margin is only about one standard error of a difference. Against the RPA at the same structures, 36 barriers of defects with H were on average 12% lower in r²SCAN, and 7 to 8% in HSE06 and DD-PBE0, while HISS's scattered by 12%. For 24 of bare vacancies, the root mean square difference was 5% in HSE06 and DD-PBE0, 10% in r²SCAN and 14% in HISS. Converged again in cells eight times as large, in r²SCAN at the lower cutoff, 61 barriers moved by 0.10 eV (root mean square; 12% of their mean), and most where the defect rearranges the film widely. Nine more had saddles whose filled level lay over r²SCAN's conduction edge or within 0.3 eV of it, and at least four of those ionised. Even with their electrons kept at the defect, the nine fell by 25% on average (17% in HSE06 at those structures), and two by over 75%. We found no measured barrier or rate that is known to be this defect's, so these values are unchecked. Models of films' anneals and transistors' drift that were built on like calculations have missed their tests against measurements."], "members": [{"member": "In:Ga:Zn = 1:0:2, cooled at 10 K/ps", "note": "Over 20 of 21 sites, with a standard error of about 0.11. In r²SCAN the defect would probably ionise first at 1 of them.", "r²SCAN": 1.25, "HSE06": 1.3, "DD-PBE0": 1.31, "HISS": 1.51, "HSE06, relaxed": 1.3}, {"member": "In:Ga:Zn = 1:1:2, cooled at 30 K/ps", "note": "Over 20 of 24 sites, with a standard error of about 0.08.", "r²SCAN": 1.17, "HSE06": 1.23, "DD-PBE0": 1.28, "HISS": 1.45, "HSE06, relaxed": 1.23}, {"member": "In:Ga:Zn = 1:3:2, cooled at 10 K/ps", "note": "Over 22 of 24 sites, with a standard error of about 0.05.", "r²SCAN": 1.23, "HSE06": 1.28, "DD-PBE0": 1.34, "HISS": 1.5, "HSE06, relaxed": 1.28}], "agreement": {"margin": 0.15, "all methods": {"on_each_member's_sign": {"agree": 3, "disagree": 0}, "on_each_pair's_order": {"agree": 0, "disagree": 0, "too_close_to_tell": 3}}, "HSE06 against r²SCAN": {"on_each_member's_sign": {"agree": 3, "disagree": 0}, "on_each_pair's_order": {"agree": 0, "disagree": 0, "too_close_to_tell": 3}, "mean_difference": 0.0533, "mean_absolute_difference_as_percent_of_the_mean_size": 4.4, "mean_absolute_difference_in_changes_between_members_as_percent_of_their_mean_size": null}, "DD-PBE0 against r²SCAN": {"on_each_member's_sign": {"agree": 3, "disagree": 0}, "on_each_pair's_order": {"agree": 0, "disagree": 0, "too_close_to_tell": 3}, "mean_difference": 0.0933, "mean_absolute_difference_as_percent_of_the_mean_size": 7.7, "mean_absolute_difference_in_changes_between_members_as_percent_of_their_mean_size": null}, "HISS against r²SCAN": {"on_each_member's_sign": {"agree": 3, "disagree": 0}, "on_each_pair's_order": {"agree": 0, "disagree": 0, "too_close_to_tell": 3}, "mean_difference": 0.27, "mean_absolute_difference_as_percent_of_the_mean_size": 22.2, "mean_absolute_difference_in_changes_between_members_as_percent_of_their_mean_size": null}, "HSE06, relaxed against r²SCAN": {"on_each_member's_sign": {"agree": 3, "disagree": 0}, "on_each_pair's_order": {"agree": 0, "disagree": 0, "too_close_to_tell": 3}, "mean_difference": 0.0533, "mean_absolute_difference_as_percent_of_the_mean_size": 4.4, "mean_absolute_difference_in_changes_between_members_as_percent_of_their_mean_size": null}}}, {"quantity": "the mean over sites of log10 of the rate per second of the lowest hop found at charge +1 (from H on metal to a hydroxyl), at 400 °C", "methods_and_checks": ["Plane-wave PAW DFT, in periodic amorphous cells of about 72 metal atoms that a learned potential quenched and r²SCAN relaxed. r²SCAN found the structures, and the hybrids are single points there. DD-PBE0 has 1/ε∞ of exact exchange, and HISS is a double range-separated hybrid. \"HSE06, relaxed\" is no single point, but has each structure converged again in HSE06. At each charge DFT relaxed starting structures about the site, and for a full shell that stayed there a learned potential proposed more. The lowest form at the site was taken, which needn't be the lowest in the cell. Where hops were searched, it then settled, step by step, into any lower minimum that it reaches with its electrons kept, either over less than 0.2 eV or, if that minimum is no hop away, by a way no higher than its lowest hop. Values are for the settled form unless they say otherwise. Only forms with the H on metal were searched, and a hydroxyl beside trapped electrons may lie lower. Further electrons count as the defect's if a metal within 4.2 Å of the H has a good share of them, so their trap may be a new bond beside it. Some starts at −1 moved metals or an O by 1 to 3 Å to make room for one, and how fast such a form arises is unknown. The learned potential followed up only the first round of those starts, and only where that gave a new or lower form. A hop moves an O or H by over 1.5 Å to another site, or changes what an H is bonded to. It keeps any trapped electrons at every minimum and saddle on its way, and in r²SCAN has a barrier back of at least 0.15 eV. Its barrier is r²SCAN's highest saddle over the start, with no zero-point energy or correction for images. Where it has several, those within 0.1 eV of that one were tested too, and some lower ones, as where its prefactor is large. Its rate adds the waiting time over any of them that lengthens the wait by a quarter or more in some method. An untested one may still be the slowest. A rate is along that one way, and counts no time in any minimum but the start. A hop's end may fall further. A single hop may be undone, so these aren't the activation energies of diffusion. A hop is a site's lowest of its sort in r²SCAN, even where the defect would sooner ionise. A site has no value where none of that sort was converged, and may have none where its search suggests a lower one, so those that have one needn't be typical. Nor has it one in a method in which the hop is shallow, with a filled level at its start or a counted saddle over the conduction edge or within 0.3 eV of it. Rates are from harmonic transition-state theory with quantum modes and no thermal expansion, times Skodje and Truhlar's tunnelling factor for a parabolic barrier. A prefactor is one saddle's rate divided by exp(−barrier/kT), so it includes the zero-point energy, which the barrier leaves out. Every method's rate has r²SCAN's prefactor, in which any other mode within 15 cm⁻¹ of zero counts as 15. Two sites of a cell that give the same values, as where they lead to one form, count once. The methods share their sites, so they can agree on a difference that is only the sites' scatter, and the margin is only about one standard error of a difference. Against the RPA at the same structures, 36 barriers of defects with H were on average 12% lower in r²SCAN, and 7 to 8% in HSE06 and DD-PBE0, while HISS's scattered by 12%. For 24 of bare vacancies, the root mean square difference was 5% in HSE06 and DD-PBE0, 10% in r²SCAN and 14% in HISS. Converged again in cells eight times as large, in r²SCAN at the lower cutoff, 61 barriers moved by 0.10 eV (root mean square; 12% of their mean), and most where the defect rearranges the film widely. Nine more had saddles whose filled level lay over r²SCAN's conduction edge or within 0.3 eV of it, and at least four of those ionised. Even with their electrons kept at the defect, the nine fell by 25% on average (17% in HSE06 at those structures), and two by over 75%. We found no measured barrier or rate that is known to be this defect's, so these values are unchecked. Models of films' anneals and transistors' drift that were built on like calculations have missed their tests against measurements."], "members": [{"member": "In:Ga:Zn = 1:0:2, cooled at 10 K/ps", "note": "Over 20 of 21 sites, with a standard error of about 0.77. In r²SCAN the defect would probably ionise first at 1 of them.", "r²SCAN": 4.5, "HSE06": 4.2, "DD-PBE0": 4.1, "HISS": 2.6, "HSE06, relaxed": 4.2}, {"member": "In:Ga:Zn = 1:1:2, cooled at 30 K/ps", "note": "Over 20 of 24 sites, with a standard error of about 0.57.", "r²SCAN": 5.2, "HSE06": 4.8, "DD-PBE0": 4.4, "HISS": 3.1, "HSE06, relaxed": 4.8}, {"member": "In:Ga:Zn = 1:3:2, cooled at 10 K/ps", "note": "Over 22 of 24 sites, with a standard error of about 0.35.", "r²SCAN": 4.9, "HSE06": 4.5, "DD-PBE0": 4.0, "HISS": 2.8, "HSE06, relaxed": 4.5}], "agreement": {"margin": 1.09, "all methods": {"on_each_member's_sign": {"agree": 3, "disagree": 0}, "on_each_pair's_order": {"agree": 0, "disagree": 0, "too_close_to_tell": 3}}, "HSE06 against r²SCAN": {"on_each_member's_sign": {"agree": 3, "disagree": 0}, "on_each_pair's_order": {"agree": 0, "disagree": 0, "too_close_to_tell": 3}, "mean_difference": -0.367, "mean_absolute_difference_as_percent_of_the_mean_size": 7.5, "mean_absolute_difference_in_changes_between_members_as_percent_of_their_mean_size": null}, "DD-PBE0 against r²SCAN": {"on_each_member's_sign": {"agree": 3, "disagree": 0}, "on_each_pair's_order": {"agree": 0, "disagree": 0, "too_close_to_tell": 3}, "mean_difference": -0.7, "mean_absolute_difference_as_percent_of_the_mean_size": 14.4, "mean_absolute_difference_in_changes_between_members_as_percent_of_their_mean_size": null}, "HISS against r²SCAN": {"on_each_member's_sign": {"agree": 3, "disagree": 0}, "on_each_pair's_order": {"agree": 0, "disagree": 0, "too_close_to_tell": 3}, "mean_difference": -2.03, "mean_absolute_difference_as_percent_of_the_mean_size": 41.8, "mean_absolute_difference_in_changes_between_members_as_percent_of_their_mean_size": null}, "HSE06, relaxed against r²SCAN": {"on_each_member's_sign": {"agree": 3, "disagree": 0}, "on_each_pair's_order": {"agree": 0, "disagree": 0, "too_close_to_tell": 3}, "mean_difference": -0.367, "mean_absolute_difference_as_percent_of_the_mean_size": 7.5, "mean_absolute_difference_in_changes_between_members_as_percent_of_their_mean_size": null}}}, {"quantity": "the mean over sites of the barrier of the lowest hop found at charge +1 (H moves among the metals), in eV", "methods_and_checks": ["Plane-wave PAW DFT, in periodic amorphous cells of about 72 metal atoms that a learned potential quenched and r²SCAN relaxed. r²SCAN found the structures, and the hybrids are single points there. DD-PBE0 has 1/ε∞ of exact exchange, and HISS is a double range-separated hybrid. \"HSE06, relaxed\" is no single point, but has each structure converged again in HSE06. At each charge DFT relaxed starting structures about the site, and for a full shell that stayed there a learned potential proposed more. The lowest form at the site was taken, which needn't be the lowest in the cell. Where hops were searched, it then settled, step by step, into any lower minimum that it reaches with its electrons kept, either over less than 0.2 eV or, if that minimum is no hop away, by a way no higher than its lowest hop. Values are for the settled form unless they say otherwise. Only forms with the H on metal were searched, and a hydroxyl beside trapped electrons may lie lower. Further electrons count as the defect's if a metal within 4.2 Å of the H has a good share of them, so their trap may be a new bond beside it. Some starts at −1 moved metals or an O by 1 to 3 Å to make room for one, and how fast such a form arises is unknown. The learned potential followed up only the first round of those starts, and only where that gave a new or lower form. A hop moves an O or H by over 1.5 Å to another site, or changes what an H is bonded to. It keeps any trapped electrons at every minimum and saddle on its way, and in r²SCAN has a barrier back of at least 0.15 eV. Its barrier is r²SCAN's highest saddle over the start, with no zero-point energy or correction for images. Where it has several, those within 0.1 eV of that one were tested too, and some lower ones, as where its prefactor is large. Its rate adds the waiting time over any of them that lengthens the wait by a quarter or more in some method. An untested one may still be the slowest. A rate is along that one way, and counts no time in any minimum but the start. A hop's end may fall further. A single hop may be undone, so these aren't the activation energies of diffusion. A hop is a site's lowest of its sort in r²SCAN, even where the defect would sooner ionise. A site has no value where none of that sort was converged, and may have none where its search suggests a lower one, so those that have one needn't be typical. Nor has it one in a method in which the hop is shallow, with a filled level at its start or a counted saddle over the conduction edge or within 0.3 eV of it. Two sites of a cell that give the same values, as where they lead to one form, count once. The methods share their sites, so they can agree on a difference that is only the sites' scatter, and the margin is only about one standard error of a difference. Against the RPA at the same structures, 36 barriers of defects with H were on average 12% lower in r²SCAN, and 7 to 8% in HSE06 and DD-PBE0, while HISS's scattered by 12%. For 24 of bare vacancies, the root mean square difference was 5% in HSE06 and DD-PBE0, 10% in r²SCAN and 14% in HISS. Converged again in cells eight times as large, in r²SCAN at the lower cutoff, 61 barriers moved by 0.10 eV (root mean square; 12% of their mean), and most where the defect rearranges the film widely. Nine more had saddles whose filled level lay over r²SCAN's conduction edge or within 0.3 eV of it, and at least four of those ionised. Even with their electrons kept at the defect, the nine fell by 25% on average (17% in HSE06 at those structures), and two by over 75%. We found no measured barrier or rate that is known to be this defect's, so these values are unchecked. Models of films' anneals and transistors' drift that were built on like calculations have missed their tests against measurements."], "members": [{"member": "In:Ga:Zn = 1:0:2, cooled at 10 K/ps", "note": "Over 19 of 21 sites, with a standard error of about 0.16. In r²SCAN the defect would probably ionise first at 1 of them.", "r²SCAN": 1.59, "HSE06": 1.63, "DD-PBE0": 1.64, "HISS": 1.72, "HSE06, relaxed": 1.63}, {"member": "In:Ga:Zn = 1:1:2, cooled at 30 K/ps", "note": "Over 14 of 24 sites, with a standard error of about 0.22.", "r²SCAN": 1.59, "HSE06": 1.65, "DD-PBE0": 1.66, "HISS": 1.74, "HSE06, relaxed": 1.65}, {"member": "In:Ga:Zn = 1:3:2, cooled at 10 K/ps", "note": "Over 17 of 24 sites, with a standard error of about 0.21.", "r²SCAN": 1.66, "HSE06": 1.71, "DD-PBE0": 1.74, "HISS": 1.85, "HSE06, relaxed": 1.71}], "agreement": {"margin": 0.31, "all methods": {"on_each_member's_sign": {"agree": 3, "disagree": 0}, "on_each_pair's_order": {"agree": 0, "disagree": 0, "too_close_to_tell": 3}}, "HSE06 against r²SCAN": {"on_each_member's_sign": {"agree": 3, "disagree": 0}, "on_each_pair's_order": {"agree": 0, "disagree": 0, "too_close_to_tell": 3}, "mean_difference": 0.05, "mean_absolute_difference_as_percent_of_the_mean_size": 3.1, "mean_absolute_difference_in_changes_between_members_as_percent_of_their_mean_size": null}, "DD-PBE0 against r²SCAN": {"on_each_member's_sign": {"agree": 3, "disagree": 0}, "on_each_pair's_order": {"agree": 0, "disagree": 0, "too_close_to_tell": 3}, "mean_difference": 0.0667, "mean_absolute_difference_as_percent_of_the_mean_size": 4.1, "mean_absolute_difference_in_changes_between_members_as_percent_of_their_mean_size": null}, "HISS against r²SCAN": {"on_each_member's_sign": {"agree": 3, "disagree": 0}, "on_each_pair's_order": {"agree": 0, "disagree": 0, "too_close_to_tell": 3}, "mean_difference": 0.157, "mean_absolute_difference_as_percent_of_the_mean_size": 9.7, "mean_absolute_difference_in_changes_between_members_as_percent_of_their_mean_size": null}, "HSE06, relaxed against r²SCAN": {"on_each_member's_sign": {"agree": 3, "disagree": 0}, "on_each_pair's_order": {"agree": 0, "disagree": 0, "too_close_to_tell": 3}, "mean_difference": 0.05, "mean_absolute_difference_as_percent_of_the_mean_size": 3.1, "mean_absolute_difference_in_changes_between_members_as_percent_of_their_mean_size": null}}}, {"quantity": "the mean over sites of log10 of the rate per second of the lowest hop found at charge +1 (H moves among the metals), at 400 °C", "methods_and_checks": ["Plane-wave PAW DFT, in periodic amorphous cells of about 72 metal atoms that a learned potential quenched and r²SCAN relaxed. r²SCAN found the structures, and the hybrids are single points there. DD-PBE0 has 1/ε∞ of exact exchange, and HISS is a double range-separated hybrid. \"HSE06, relaxed\" is no single point, but has each structure converged again in HSE06. At each charge DFT relaxed starting structures about the site, and for a full shell that stayed there a learned potential proposed more. The lowest form at the site was taken, which needn't be the lowest in the cell. Where hops were searched, it then settled, step by step, into any lower minimum that it reaches with its electrons kept, either over less than 0.2 eV or, if that minimum is no hop away, by a way no higher than its lowest hop. Values are for the settled form unless they say otherwise. Only forms with the H on metal were searched, and a hydroxyl beside trapped electrons may lie lower. Further electrons count as the defect's if a metal within 4.2 Å of the H has a good share of them, so their trap may be a new bond beside it. Some starts at −1 moved metals or an O by 1 to 3 Å to make room for one, and how fast such a form arises is unknown. The learned potential followed up only the first round of those starts, and only where that gave a new or lower form. A hop moves an O or H by over 1.5 Å to another site, or changes what an H is bonded to. It keeps any trapped electrons at every minimum and saddle on its way, and in r²SCAN has a barrier back of at least 0.15 eV. Its barrier is r²SCAN's highest saddle over the start, with no zero-point energy or correction for images. Where it has several, those within 0.1 eV of that one were tested too, and some lower ones, as where its prefactor is large. Its rate adds the waiting time over any of them that lengthens the wait by a quarter or more in some method. An untested one may still be the slowest. A rate is along that one way, and counts no time in any minimum but the start. A hop's end may fall further. A single hop may be undone, so these aren't the activation energies of diffusion. A hop is a site's lowest of its sort in r²SCAN, even where the defect would sooner ionise. A site has no value where none of that sort was converged, and may have none where its search suggests a lower one, so those that have one needn't be typical. Nor has it one in a method in which the hop is shallow, with a filled level at its start or a counted saddle over the conduction edge or within 0.3 eV of it. Rates are from harmonic transition-state theory with quantum modes and no thermal expansion, times Skodje and Truhlar's tunnelling factor for a parabolic barrier. A prefactor is one saddle's rate divided by exp(−barrier/kT), so it includes the zero-point energy, which the barrier leaves out. Every method's rate has r²SCAN's prefactor, in which any other mode within 15 cm⁻¹ of zero counts as 15. Two sites of a cell that give the same values, as where they lead to one form, count once. The methods share their sites, so they can agree on a difference that is only the sites' scatter, and the margin is only about one standard error of a difference. Against the RPA at the same structures, 36 barriers of defects with H were on average 12% lower in r²SCAN, and 7 to 8% in HSE06 and DD-PBE0, while HISS's scattered by 12%. For 24 of bare vacancies, the root mean square difference was 5% in HSE06 and DD-PBE0, 10% in r²SCAN and 14% in HISS. Converged again in cells eight times as large, in r²SCAN at the lower cutoff, 61 barriers moved by 0.10 eV (root mean square; 12% of their mean), and most where the defect rearranges the film widely. Nine more had saddles whose filled level lay over r²SCAN's conduction edge or within 0.3 eV of it, and at least four of those ionised. Even with their electrons kept at the defect, the nine fell by 25% on average (17% in HSE06 at those structures), and two by over 75%. We found no measured barrier or rate that is known to be this defect's, so these values are unchecked. Models of films' anneals and transistors' drift that were built on like calculations have missed their tests against measurements."], "members": [{"member": "In:Ga:Zn = 1:0:2, cooled at 10 K/ps", "note": "Over 19 of 21 sites, with a standard error of about 1.15. In r²SCAN the defect would probably ionise first at 1 of them.", "r²SCAN": 1.7, "HSE06": 1.4, "DD-PBE0": 1.3, "HISS": 0.7, "HSE06, relaxed": 1.4}, {"member": "In:Ga:Zn = 1:1:2, cooled at 30 K/ps", "note": "Over 14 of 24 sites, with a standard error of about 1.58.", "r²SCAN": 1.3, "HSE06": 0.9, "DD-PBE0": 0.8, "HISS": 0.2, "HSE06, relaxed": 0.9}, {"member": "In:Ga:Zn = 1:3:2, cooled at 10 K/ps", "note": "Over 17 of 24 sites, with a standard error of about 1.52.", "r²SCAN": 1.2, "HSE06": 0.9, "DD-PBE0": 0.7, "HISS": -0.1, "HSE06, relaxed": 0.9}], "agreement": {"margin": 2.23, "all methods": {"on_each_member's_sign": {"agree": 0, "disagree": 0, "too_close_to_tell": 3}, "on_each_pair's_order": {"agree": 0, "disagree": 0, "too_close_to_tell": 3}}, "HSE06 against r²SCAN": {"on_each_member's_sign": {"agree": 0, "disagree": 0, "too_close_to_tell": 3}, "on_each_pair's_order": {"agree": 0, "disagree": 0, "too_close_to_tell": 3}, "mean_difference": -0.333, "mean_absolute_difference_as_percent_of_the_mean_size": null, "mean_absolute_difference_in_changes_between_members_as_percent_of_their_mean_size": null}, "DD-PBE0 against r²SCAN": {"on_each_member's_sign": {"agree": 0, "disagree": 0, "too_close_to_tell": 3}, "on_each_pair's_order": {"agree": 0, "disagree": 0, "too_close_to_tell": 3}, "mean_difference": -0.467, "mean_absolute_difference_as_percent_of_the_mean_size": null, "mean_absolute_difference_in_changes_between_members_as_percent_of_their_mean_size": null}, "HISS against r²SCAN": {"on_each_member's_sign": {"agree": 0, "disagree": 0, "too_close_to_tell": 3}, "on_each_pair's_order": {"agree": 0, "disagree": 0, "too_close_to_tell": 3}, "mean_difference": -1.13, "mean_absolute_difference_as_percent_of_the_mean_size": null, "mean_absolute_difference_in_changes_between_members_as_percent_of_their_mean_size": null}, "HSE06, relaxed against r²SCAN": {"on_each_member's_sign": {"agree": 0, "disagree": 0, "too_close_to_tell": 3}, "on_each_pair's_order": {"agree": 0, "disagree": 0, "too_close_to_tell": 3}, "mean_difference": -0.333, "mean_absolute_difference_as_percent_of_the_mean_size": null, "mean_absolute_difference_in_changes_between_members_as_percent_of_their_mean_size": null}}}]}